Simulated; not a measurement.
{"formula": "ScIr2Ga", "space_group": "P4/mmm", "property": "surface energy and work function", "of": {"face": "(1 0 0)", "terminations": ["IrGa, with ScIr at 2.11 Å beneath it as cut", "ScIr, with IrGa at 2.11 Å beneath it as cut"]}, "method": {"name": "r²SCAN on a slab", "program": "dft", "known_error": "In our r²SCAN tests, work functions were 0.2 eV too low on average and up to 0.7 (37 faces of 16 crystals), and five elements' mean surface energies within 21% of measurement; compounds' are untested."}, "notes": ["The surface stress is rough: in our test on one face of a metal, it went from 0.8 to 1.9 N/m with the mesh and the thickness.", "The cut breaks 14.1 Ir–Ga (2.70 Å), 14.1 Ir–Ir (2.99 Å), 14.1 Sc–Ga (2.99 Å) and 14.1 Sc–Ir (2.70 Å) bonds per nm², for the two new faces together.", "The slab's two sides differ, so its energy and stress are their means, and any pair of numbers is in the order of the terminations.", "The slab is bare and stoichiometric. A learned potential (PET-OMat) chose its cut and starting positions, from which r²SCAN relaxed it, with its middle held. A reconstruction may have been missed, and no other thickness was tried.", "The values leave out spin–orbit coupling."], "values": {"mean_surface_energy_J_per_m2": 2.22, "work_function_eV": [4.88, 4.32], "mean_tensile_surface_stress_averaged_over_directions_N_per_m": 3.7, "outer_atoms_move_out_from_slab_middle_A": [{"Ir": -0.02, "Ga": 0.04}, {"Sc": 0.13, "Ir": -0.19}]}, "structure": {"cell": {"a": 4.223, "c": 3.37}, "sites": [["Sc", "1a", 0, 0, 0], ["Ir", "2e", 0, 0.5, 0.5], ["Ga", "1c", 0.5, 0.5, 0]], "relaxed_in": "r²SCAN", "starting_structure": "a calculated one from the Alexandria database", "slab": {"atoms": 16, "thickness_A": 16.9, "surface_cell": {"a": 3.37, "b": 4.22, "gamma": 90.0}}}, "ground_state": {"method": "r²SCAN", "program": "dft", "energy_above_hull_meV_per_atom": 11, "magnetic_order": "none"}, "notes_on_the_results": {"notes": ["The remaining notes are on the crystal's structure and ground state.", "The crystal lies 11 meV per atom above another structure of this formula, one from the Materials Project in space group Fm-3m."]}, "run_times": {"this_property": ["The learned potential PET-OMat, first guess at the structure, which DFT may not use (4 atoms): 13 s on 4 vCPUs (Intel Xeon).", "The learned potential PET-OMat, screening and relaxations of candidate slabs, 3 runs (at most 112 atoms): from 20 s (1 face) to 2.2 min (13 faces) on 16 vCPUs (AMD EPYC), summing to 3.1 min.", "r²SCAN relaxation in a fixed cell, 3 runs (cell with vacuum): from 35 s (16 atoms, 99 k-points, 4 steps) to 78 s (28 atoms, 49 k-points, 7 steps) on 16 vCPUs (Intel Xeon), summing to 3.0 min.", "r²SCAN single point, 3 runs (cell with vacuum): from 45 s (16 atoms, 221 k-points) to 60 s (28 atoms, 100 k-points) on 16 vCPUs (Intel Xeon), summing to 2.7 min.", "r²SCAN single point, 3 runs: from 30 s (4 atoms, 3,536 k-points) to 34 s (4 atoms, 2,900 k-points) on 4 vCPUs (Intel Xeon), summing to 97 s.", "Together these used 2.5 vCPU-hours.", "These runs were for 3 cuts of its faces together."]}}